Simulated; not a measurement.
{"material": "HfO2 with Sc on 12.5% of the cation sites and Nb on 12.5% of the cation sites, stress-free", "series": ["Fluorite oxides with 4 Sc on cation sites and 4 Nb on cation sites, in a cell of 32 formula units, stress-free: the host changes", "HfO2 with 4 X on cation sites and 4 Nb on cation sites, in a cell of 32 formula units, stress-free: the element X changes", "HfO2 with n Sc on cation sites and n Nb on cation sites, in a cell of 32 formula units, stress-free: the number n changes"], "method": "Plane-wave PAW DFT in our DFT code, with static nuclei, in a neutral periodic cell of 32 formula units, Hf24Sc4Nb4O64. Structures were searched with the learned potential PET-MAD, which also proposed the steps, and relaxed on r²SCAN+rVV10's forces at the k-point (¼, ¼, ¼). Values in r²SCAN, PBEsol and LDA are each relaxed again in that functional, on its own lattice, and HSE06's are single points on the r²SCAN+rVV10 structures. Energies, gaps and charges are taken on four k-points that include Γ, after a search for lower electronic states, which also tries spin in the main method, and in the others if the gap is narrow. A gap is between the last filled and the first empty level there, a defect's included. The smooth cutoff is centred at 570 eV, or 510 eV in HSE06. The cell's edges are free and its angles held, but for the monoclinic phase's own. The polar phase's long axis is a, its polar and spacer layers alternate along b, and its polar axis is c. Space groups are those of the pure oxides. Each phase was tested for a plateau by relaxing its atoms further, towards 0.001 eV/Å, and then its cell if they moved, and any fall of over 0.5 meV per formula unit was kept. The cations are in one fixed quasi-random arrangement. Coordinations are Hoppe's effective ones, with their weighted bond lengths. The search for the tetragonal phase leans against forms in which Hf and Zr lose their eighth bond, and of two searches for a sevenfold phase, one that keeps it whole is preferred to one that half collapses. Two cells' levels are lined up by the mean electrostatic potential at their O atoms. There is no vibrational, surface or interface energy.", "known_errors": ["The checks against measurements give mean differences, for r²SCAN+rVV10 unless another method is named. Our marks were set beforehand. A value's is in brackets, and changes between compositions or stresses have to be within 50% of their size, with 80% going the right way.", "The polar phase's lattice constants, against measured ones of HfO2 with Ce, Y or Zr and of ZrO2: 0.6% off on 16 values (mark 1%). This met our marks.", "The HSE06 gap, against a film of Hf0.5Zr0.5O2: 6% too high on 1 value (mark 10%). This met our marks.", "The tetragonal phase's energy over the monoclinic's at 0 K, against the heats of that change in hot HfO2 and ZrO2: 28% too high on 2 values (mark 30%); the change is 98% off. This missed our marks.", "Whether the dopants with which one lab found a high remanent polarisation (Y, La, Sr, Ba, Nd, Sm and Er) favour polar over monoclinic HfO2, at 6.25%, more than those with a low one (Al, Ga, In, Mg, Co and Ni): 42 of 42 pairs go the right way. This met our marks. The order within either group wasn't tested.", "Which way HfO2's phases move with more Y, Sr, Ba, Mg or Ce, against experiment: 5 of 6 go the right way. This met our marks. The wrong one is Mg's.", "Other dopants weren't checked, nor the effects of vacancies or strain.", "VASP's r²SCAN+rVV10 differs by 6% on 23 energies (of 36 meV per formula unit on average).", "In undoped crystals, on 33 energies (of 47 meV per formula unit on average), the differences from the RPA are 6% for r²SCAN+rVV10, 33% for r²SCAN, 13% for PBEsol, 35% for LDA and 50% for HSE06.", "A doped cell's stress-free phases are searched twice, the second time harder. So a lower form may remain.", "Another quasi-random arrangement of the dopants changed 84 energies between phases by 24% on average, and 28 meV per formula unit at most."], "energy_over_the_polar_phase_meV_per_formula_unit": {"monoclinic (P2₁/c)": {"r²SCAN+rVV10": -43.2, "r²SCAN": -59.6, "PBEsol": -60.1, "LDA": -49.7, "HSE06": -67.8, "methods_agree_on_the_sign": "yes"}, "antipolar orthorhombic (Pbca)": {"r²SCAN+rVV10": -17.6, "r²SCAN": -13.2, "PBEsol": -14.9, "LDA": -17.5, "HSE06": -10.3, "methods_agree_on_the_sign": "yes"}, "tetragonal (P4₂/nmc)": {"r²SCAN+rVV10": 59.0, "r²SCAN": 55.5, "PBEsol": 54.7, "LDA": 56.8, "HSE06": 49.1, "methods_agree_on_the_sign": "yes"}, "non-polar orthorhombic (Pbcn)": {"r²SCAN+rVV10": 42.0, "r²SCAN": -1.9, "PBEsol": 39.7, "LDA": 100.7, "HSE06": -30.9, "methods_agree_on_the_sign": "no"}}, "lowest_of_these": {"r²SCAN+rVV10": "monoclinic", "r²SCAN": "monoclinic", "PBEsol": "monoclinic", "LDA": "monoclinic", "HSE06": "monoclinic"}, "r²SCAN+rVV10_over_the_polar_phase_in_two_other_quasi_random_arrangements_searched_once_meV_per_formula_unit": [{"monoclinic": -52.9, "antipolar": -19.4, "tetragonal": 54.8, "Pbcn": 37.0}, {"monoclinic": -48.4, "antipolar": -16.6, "tetragonal": 50.3, "Pbcn": 31.0}], "changes": {"from": "HfO2, stress-free", "the monoclinic (P2₁/c) phase's energy over the polar phase's, in meV per formula unit": {"r²SCAN+rVV10": 1.0, "r²SCAN": 2.1, "PBEsol": 0.7, "LDA": -0.1, "HSE06": 1.5, "methods_agree_on_the_sign": "too close to tell"}, "the antipolar orthorhombic (Pbca) phase's energy over the polar phase's, in meV per formula unit": {"r²SCAN+rVV10": 2.2, "r²SCAN": 2.8, "PBEsol": 1.8, "LDA": 1.1, "HSE06": 3.1, "methods_agree_on_the_sign": "too close to tell"}, "the tetragonal (P4₂/nmc) phase's energy over the polar phase's, in meV per formula unit": {"r²SCAN+rVV10": -22.3, "r²SCAN": -27.2, "PBEsol": -20.6, "LDA": -11.5, "HSE06": -28.1, "methods_agree_on_the_sign": "yes"}, "the non-polar orthorhombic (Pbcn) phase's energy over the polar phase's, in meV per formula unit": {"r²SCAN+rVV10": -23.9, "r²SCAN": -22.3, "PBEsol": -22.9, "LDA": -22.3, "HSE06": -26.8, "methods_agree_on_the_sign": "yes"}, "the polar phase's gap, in eV": {"r²SCAN+rVV10": -1.55, "r²SCAN": -1.53, "PBEsol": -1.35, "LDA": -1.34, "HSE06": -1.61, "methods_agree_on_the_sign": "yes"}, "the polar phase's last filled and first empty levels, in eV": {"HSE06": [0.15, -1.47]}}, "phases": {"polar orthorhombic (Pca2₁)": {"search": "PET-MAD relaxed 51 starts, of which 51 kept this phase, and r²SCAN+rVV10 refined 2.", "r²SCAN+rVV10": {"a_b_c_A": [5.217, 4.993, 5.027], "volume_per_cation_site_A3": 32.74, "by_element": {"Sc": {"coordination": 6.6, "bond_A": 2.151, "bader_charge_e": 2.13}, "Hf": {"coordination": 6.8, "bond_A": 2.127, "bader_charge_e": 2.73}, "Nb": {"coordination": 6.5, "bond_A": 2.04, "bader_charge_e": 2.88}, "O": {"coordination": 3.4, "bond_A": 2.115, "bader_charge_e": -1.34}}, "mean_anion_shifts_from_fluorite_A": {"tetragonal_along_a": 0.357, "polar_along_c": 0.286, "antipolar_along_c": 0.288}, "rms_shift_from_the_pure_phase_A": 0.06}, "r²SCAN": {"a_b_c_A": [5.236, 5.005, 5.043]}, "PBEsol": {"a_b_c_A": [5.213, 4.991, 5.024]}, "LDA": {"a_b_c_A": [5.164, 4.951, 4.979]}, "gap_eV": {"r²SCAN+rVV10": 3.43, "r²SCAN": 3.45, "PBEsol": 3.03, "LDA": 3.03, "HSE06": 4.53}}, "monoclinic (P2₁/c)": {"search": "PET-MAD relaxed 51 starts, of which 51 kept this phase, and r²SCAN+rVV10 refined 2.", "r²SCAN+rVV10": {"a_b_c_A": [5.24, 5.067, 5.164], "angles_deg": [90.0, 90.0, 99.3], "volume_per_cation_site_A3": 33.83, "by_element": {"Sc": {"coordination": 6.4, "bond_A": 2.137, "bader_charge_e": 2.12}, "Hf": {"coordination": 6.7, "bond_A": 2.122, "bader_charge_e": 2.72}, "Nb": {"coordination": 6.5, "bond_A": 2.039, "bader_charge_e": 2.88}, "O": {"coordination": 3.4, "bond_A": 2.113, "bader_charge_e": -1.33}}}, "r²SCAN": {"a_b_c_A": [5.276, 5.09, 5.161], "angles_deg": [90.0, 90.0, 99.5]}, "PBEsol": {"a_b_c_A": [5.249, 5.073, 5.154], "angles_deg": [90.0, 90.0, 99.6]}, "LDA": {"a_b_c_A": [5.191, 5.024, 5.121], "angles_deg": [90.0, 90.0, 99.6]}, "gap_eV": {"r²SCAN+rVV10": 3.25, "r²SCAN": 3.24, "PBEsol": 2.82, "LDA": 2.83, "HSE06": 4.31}, "last_filled_and_first_empty_levels'_shifts_from_the_polar_phase_eV": {"HSE06": [0.03, -0.18]}}, "antipolar orthorhombic (Pbca)": {"search": "PET-MAD relaxed 51 starts, of which 51 kept this phase, and r²SCAN+rVV10 refined 2.", "r²SCAN+rVV10": {"a_b_c_A": [5.199, 4.966, 5.031], "volume_per_cation_site_A3": 32.47, "by_element": {"Sc": {"coordination": 6.7, "bond_A": 2.157, "bader_charge_e": 2.13}, "Hf": {"coordination": 6.8, "bond_A": 2.13, "bader_charge_e": 2.73}, "Nb": {"coordination": 6.6, "bond_A": 2.047, "bader_charge_e": 2.88}, "O": {"coordination": 3.4, "bond_A": 2.118, "bader_charge_e": -1.34}}}, "r²SCAN": {"a_b_c_A": [5.209, 4.981, 5.046]}, "PBEsol": {"a_b_c_A": [5.196, 4.964, 5.028]}, "LDA": {"a_b_c_A": [5.155, 4.922, 4.983]}, "gap_eV": {"r²SCAN+rVV10": 3.43, "r²SCAN": 3.42, "PBEsol": 3.02, "LDA": 3.04, "HSE06": 4.52}, "last_filled_and_first_empty_levels'_shifts_from_the_polar_phase_eV": {"HSE06": [-0.1, -0.11]}}, "tetragonal (P4₂/nmc)": {"search": "PET-MAD relaxed 51 starts, of which 51 kept this phase, and r²SCAN+rVV10 refined 7.", "r²SCAN+rVV10": {"a_b_c_A": [5.182, 5.046, 5.039], "volume_per_cation_site_A3": 32.93, "by_element": {"Sc": {"coordination": 6.3, "bond_A": 2.152, "bader_charge_e": 2.14}, "Hf": {"coordination": 6.6, "bond_A": 2.131, "bader_charge_e": 2.74}, "Nb": {"coordination": 5.0, "bond_A": 1.962, "bader_charge_e": 2.86}, "O": {"coordination": 3.2, "bond_A": 2.108, "bader_charge_e": -1.34}}, "rms_shift_from_the_pure_phase_A": 0.22, "share_of_Hf_and_Zr_with_eight_bonds_of_those_that_vacancies_allow": 0.79}, "r²SCAN": {"a_b_c_A": [5.211, 5.056, 5.052]}, "PBEsol": {"a_b_c_A": [5.175, 5.043, 5.039]}, "LDA": {"a_b_c_A": [5.106, 5.002, 4.994]}, "gap_eV": {"r²SCAN+rVV10": 3.69, "r²SCAN": 3.7, "PBEsol": 3.25, "LDA": 3.25, "HSE06": 4.82}, "last_filled_and_first_empty_levels'_shifts_from_the_polar_phase_eV": {"HSE06": [-0.16, 0.13]}}, "non-polar orthorhombic (Pbcn)": {"search": "PET-MAD relaxed 51 starts, of which 51 kept this phase, and r²SCAN+rVV10 refined 2.", "r²SCAN+rVV10": {"a_b_c_A": [5.706, 4.873, 5.184], "volume_per_cation_site_A3": 36.04, "by_element": {"Sc": {"coordination": 5.8, "bond_A": 2.104, "bader_charge_e": 2.14}, "Hf": {"coordination": 5.8, "bond_A": 2.077, "bader_charge_e": 2.74}, "Nb": {"coordination": 5.6, "bond_A": 1.979, "bader_charge_e": 2.9}, "O": {"coordination": 2.9, "bond_A": 2.065, "bader_charge_e": -1.34}}}, "r²SCAN": {"a_b_c_A": [5.73, 4.879, 5.201]}, "PBEsol": {"a_b_c_A": [5.707, 4.875, 5.18]}, "LDA": {"a_b_c_A": [5.642, 4.848, 5.131]}, "gap_eV": {"r²SCAN+rVV10": 4.04, "r²SCAN": 4.02, "PBEsol": 3.61, "LDA": 3.65, "HSE06": 5.13}, "last_filled_and_first_empty_levels'_shifts_from_the_polar_phase_eV": {"HSE06": [-0.36, 0.25]}}}, "r²SCAN+rVV10_structure_of_the_polar_phase": {"cell_A": [[10.434, 0.0, 0.0], [0.0, 9.986, 0.0], [0.0, 0.0, 10.054]], "fractional_positions": {"Sc": "0.0153 0.0061 0.0029; 0.4860 0.2423 0.2557; 0.5190 0.5033 0.5006; 0.7687 0.7478 0.0025", "Hf": "0.0176 0.0087 0.5003; 0.9861 0.2395 0.2506; 0.9874 0.2390 0.7531; 0.0135 0.5088 0.0012; 0.0155 0.5077 0.4995; 0.9818 0.7434 0.2492; 0.9800 0.7436 0.7531; 0.2348 0.0109 0.2467; 0.2324 0.0090 0.7516; 0.2654 0.2381 0.9986; 0.2710 0.2412 0.4982; 0.2323 0.5081 0.7524; 0.2658 0.7444 0.9985; 0.2649 0.7407 0.5004; 0.5167 0.0110 0.0022; 0.5155 0.0102 0.4950; 0.4837 0.2409 0.7491; 0.5163 0.5086 0.9995; 0.4843 0.7404 0.2512; 0.7341 0.0107 0.2477; 0.7358 0.0074 0.7548; 0.7655 0.2397 0.9989; 0.7650 0.2396 0.4974; 0.7653 0.7406 0.4969", "Nb": "0.2344 0.5089 0.2490; 0.4831 0.7396 0.7478; 0.7297 0.5098 0.2465; 0.7330 0.5099 0.7488", "O": "0.1329 0.1513 0.1272; 0.1190 0.1456 0.3750; 0.1339 0.1451 0.6245; 0.1212 0.1478 0.8738; 0.0666 0.4161 0.1886; 0.1862 0.4127 0.4246; 0.0654 0.4099 0.6803; 0.1836 0.4120 0.9331; 0.1386 0.6405 0.1283; 0.1152 0.6440 0.3745; 0.1338 0.6430 0.6255; 0.1140 0.6451 0.8772; 0.0692 0.9096 0.1847; 0.1861 0.9110 0.4331; 0.0670 0.9097 0.6801; 0.1867 0.9117 0.9307; 0.3799 0.1096 0.1245; 0.3690 0.1010 0.3754; 0.3836 0.1017 0.6255; 0.3697 0.1042 0.8741; 0.3118 0.3526 0.1847; 0.4360 0.3356 0.4386; 0.3168 0.3404 0.6823; 0.4340 0.3400 0.9322; 0.3824 0.6027 0.1260; 0.3582 0.6033 0.3709; 0.3904 0.6104 0.6278; 0.3659 0.6066 0.8742; 0.3193 0.8407 0.1770; 0.4348 0.8354 0.4322; 0.3176 0.8344 0.6875; 0.4378 0.8357 0.9239; 0.6343 0.1449 0.1232; 0.6210 0.1454 0.3755; 0.6330 0.1403 0.6264; 0.6164 0.1491 0.8753; 0.5719 0.4139 0.1811; 0.6891 0.4113 0.4209; 0.5731 0.4116 0.6877; 0.6870 0.4154 0.9262; 0.6354 0.6418 0.1265; 0.6190 0.6442 0.3734; 0.6375 0.6437 0.6307; 0.6088 0.6439 0.8688; 0.5653 0.9102 0.1819; 0.6832 0.9108 0.4323; 0.5615 0.8985 0.6824; 0.6821 0.9150 0.9312; 0.8812 0.1117 0.1260; 0.8690 0.1035 0.3753; 0.8841 0.1102 0.6252; 0.8645 0.1092 0.8728; 0.8152 0.3503 0.1853; 0.9361 0.3357 0.4360; 0.8127 0.3492 0.6859; 0.9363 0.3377 0.9365; 0.8810 0.6025 0.1266; 0.8633 0.5999 0.3716; 0.8791 0.6020 0.6244; 0.8613 0.5977 0.8700; 0.8174 0.8408 0.1864; 0.9356 0.8347 0.4341; 0.8149 0.8410 0.6776; 0.9334 0.8376 0.9277"}}, "run_times": ["one phase's search with PET-MAD, and its r²SCAN+rVV10 relaxations in our DFT code, 20 runs (96 atoms): 126 to 484 s each on 8 vCPUs (AMD EPYC, Intel Xeon).", "tighter r²SCAN+rVV10 relaxations of the phases in our DFT code, 15 runs (96 atoms): 53 to 91 s each on 8 vCPUs (AMD EPYC, Intel Xeon).", "r²SCAN+rVV10 single points in our DFT code, with a search for lower electronic states and Bader charges (96 atoms): 1,591 s on 16 vCPUs (Intel Xeon).", "the phases, bands and saddle relaxed again in r²SCAN, in our DFT code, with steps from PET-MAD (96 atoms): 1,829 s on 8 vCPUs (AMD EPYC).", "tighter r²SCAN relaxations of the phases in our DFT code (96 atoms): 730 s on 8 vCPUs (Intel Xeon).", "r²SCAN single points in our DFT code, with a search for lower electronic states (96 atoms): 484 s on 16 vCPUs (AMD EPYC).", "the phases, bands and saddle relaxed again in PBEsol, in our DFT code, with steps from PET-MAD (96 atoms): 2,053 s on 8 vCPUs (AMD EPYC).", "tighter PBEsol relaxations of the phases in our DFT code (96 atoms): 205 s on 8 vCPUs (AMD EPYC).", "PBEsol single points in our DFT code, with a search for lower electronic states (96 atoms): 130 s on 16 vCPUs (AMD EPYC).", "the phases, bands and saddle relaxed again in LDA, in our DFT code, with steps from PET-MAD (96 atoms): 1,490 s on 8 vCPUs (AMD EPYC).", "tighter LDA relaxations of the phases in our DFT code (96 atoms): 214 s on 8 vCPUs (Intel Xeon).", "LDA single points in our DFT code, with a search for lower electronic states (96 atoms): 140 s on 16 vCPUs (AMD EPYC).", "HSE06 single points in our DFT code, with a search for lower electronic states (96 atoms): 91 s on one H200.", "r²SCAN+rVV10 single points in our DFT code, with a search for lower electronic states, 2 runs (96 atoms): 193 to 261 s each on 16 vCPUs (AMD EPYC, Intel Xeon).", "HSE06 single points in our DFT code, with a search for lower electronic states (96 atoms): 108 s on one H100."]}